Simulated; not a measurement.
{"subject": "Diffusion of Zr along the coincidence interface of Rh(111) with β-Si3N4(0001)", "series": ["Solutes and the host's own atoms diffusing along the coincidence interface of Rh(111) with β-Si3N4(0001), in which the moving element changes", "Diffusion of Zr along interfaces of Rh (fcc), in which the liner or cap changes"], "method": "Plane-wave PAW r²SCAN, at a cutoff of 510 eV, with no spin–orbit coupling, zero-point energy, tunnelling or entropy. The periodic cell has 293 sites and one defect, 13.4 Å from its images. Its size is fixed, as are the atoms at its second interface, 10.7 Å away through the Rh and 12.0 Å on the other side. The perfect crystal's cell has 108 sites, and meshes that are about as dense. A learned potential proposed the defect's forms and the hops between them, some of several atoms at once, from 4.4 Å into the Rh, where heights are negative, to 1.0 Å beyond the interface. The guest wasn't tried on the sites of the Si3N4 or inside that, where it may lie lower. An optimiser of ours then relaxed on r²SCAN's forces the forms that might be lowest, and the forms and saddles of the lowest routes, aiming at 0.03 eV/Å, on 2 k-points and with a Gaussian smearing of 0.25 eV. Those runs had no spin. It passed by those of the host's hops that the potential, corrected by the case's DFT results, put about 0.3 eV or more under their route's top. Hops in which atoms pass from site to site in a ring round the cell were left out. Each relaxed hop was traced from end to end, in steps that move no atom by more than about 1 Å, so a short one may have no points but its ends and its top. No frequencies were calculated. Each energy is a single point on 19 k-points, with a search for lower electronic states, extrapolated from a smearing of 0.15 eV. There the program solves a few k-points and interpolates to the rest, and the search's trials take a coarser mesh. The other methods are such single points on r²SCAN's deciding structures, on 19 k-points, scaled to their own volume of Rh: PBEsol (480 eV, lengths × 0.9943) and RPBE (480 eV, lengths × 1.0142). Lengths, charges and moments are r²SCAN's. A route is a chain of hops that carries Zr on without end, at least partly along the named direction, and its migration barrier is its highest point over that defect's lowest form. A guest and its vacancy or extra atom travel together, within about half the cell's width, so routes on which they part are left out. Each activation energy counts from the lowest state in its own cell, so where the interface binds the mover it can have a higher one than the crystal and still carry more. An activation energy adds the cost of forming that defect from the lowest state of Zr in the same cell, with the host's atoms taken from or given to the perfect crystal.", "known_errors": "In random cases without a gap, a second search, twice as hard and on another potential, changed the easiest direction's value by 0.03 eV on average (2% of the mean value), and by over 0.1 eV in 4 of 32, and the other direction's by 0.02 eV on average (1% of the mean value), and by over 0.1 eV in 3 of 32. In tests, mostly of metals' grain boundaries, a new search in a cell of about twice the area changed the easiest direction's value by 0.15 eV on average (8% of the mean value), and by over 0.1 eV in 7 of 12, and the other direction's by 0.13 eV on average (6% of the mean value), and by over 0.1 eV in 3 of 11. One ordered boundary or interface at 0 K isn't a real one, which is more disordered and has many routes.", "lab_check": "This sort missed its lab check, of activation energies along wires' interfaces. Differences between liners or caps were off by 0.39 eV, or 128% of their measured size. Real liners and caps are often amorphous, and ours are crystals.", "clean_interface": {"method": "r²SCAN", "surface_cells_of_wire_and_partner": [25, 3], "angle_between_their_shortest_lattice_vectors_deg": 30.0, "wire_strain_percent": 0, "partner_principal_strains_percent": [2.0, 2.0], "wire_thickness_A": 10.7, "partner_thickness_A": 12.0, "wire_atoms_in_a_full_layer": 25, "wire_atoms_added_at_the_interface": 0, "wires_outer_layers": [{"atoms": 25, "spacing_from_the_partners_first_layer_A": 1.95}], "pairs_across_the_interface": {"Rh-N": {"shortest_A": 2.08, "within_2.56_A": {"pairs_per_nm2": 11.5, "mean_A": 2.2}}, "Rh-Si": {"shortest_A": 2.26, "within_3.04_A": {"pairs_per_nm2": 19.2, "mean_A": 2.67}}}, "work_of_separation_J_m2": 2.5, "work_of_parting_one_layer_within_the_wire_J_m2": 3.88, "found_by": "learned potentials' searches over translations and the number of the wire's atoms, with the lowest forms relaxed in r²SCAN. The orientation and termination were chosen, and the interface was kept sharp."}, "in_the_perfect_crystal": [{"defect": "Zr on a site", "searched": {"PET-MAD": {"starts": 5, "forms": 1}, "r²SCAN": {"forms": 1}}, "forms": [{"form": "A", "Zr": {"neighbours_A": {"Rh": [2.72, 2.72, 2.72, 2.72, 2.72, 2.72, 2.72, 2.72, 2.72, 2.72, 2.72, 2.72]}, "next_atom_beyond_those_A": 3.79, "Voronoi_volume_A3": 14.2, "from_the_nearest_Rh_site_A": 0.0, "Bader_charge_e": 1.73}, "over_the_lowest_form_eV": {"r²SCAN": 0.0}}], "lowest_form_over_the_lowest_state_of_Zr_here_eV": {"r²SCAN": 0.0, "PBEsol": 0.0, "RPBE": 0.0}}, {"defect": "Zr in place of Rh, with one Rh vacancy", "searched": {"PET-MAD": {"starts": 20, "forms": 4, "paths": 9}, "r²SCAN": {"forms": 3, "paths": 2, "further_tops_looked_at": 1}}, "forms": [{"form": "A", "Zr": {"neighbours_A": {"Rh": [2.7, 2.7, 2.7, 2.7, 2.72, 2.72, 2.74, 2.74, 2.74, 2.74, 2.75, 2.78]}, "next_atom_beyond_those_A": 3.75, "Voronoi_volume_A3": 14.4, "from_the_nearest_Rh_site_A": 0.06, "Bader_charge_e": 1.74}, "emptiest_Rh_site_before_it_was_emptied": {"neighbours_A": {"Rh": [2.69, 2.69, 2.69, 2.69, 2.69, 2.69, 2.69, 2.69, 2.69, 2.69, 2.69, 2.69]}, "next_atom_beyond_those_A": 3.8, "Voronoi_volume_A3": 13.7}, "nearest_atom_to_that_site_now_A": 2.57, "Zr_to_that_A": 5.32, "over_the_lowest_form_eV": {"r²SCAN": 0.0}}, {"form": "B", "Zr": {"neighbours_A": {"Rh": [2.65, 2.65, 2.65, 2.65, 2.72, 2.72, 2.79, 2.79, 2.8, 2.8, 2.86]}, "next_atom_beyond_those_A": 3.62, "Voronoi_volume_A3": 15.7, "from_the_nearest_Rh_site_A": 0.19, "Bader_charge_e": 1.74}, "emptiest_Rh_site_before_it_was_emptied": {"neighbours_A": {"Rh": [2.69, 2.69, 2.69, 2.69, 2.69, 2.69, 2.69, 2.69, 2.69, 2.69, 2.69, 2.69]}, "next_atom_beyond_those_A": 3.8, "Voronoi_volume_A3": 13.7}, "nearest_atom_to_that_site_now_A": 2.5, "Zr_to_that_A": 2.5, "over_the_lowest_form_eV": {"r²SCAN": 0.0}}, {"form": "C", "Zr": {"neighbours_A": {"Rh": [2.71, 2.72, 2.72, 2.72, 2.72, 2.72, 2.72, 2.72, 2.72, 2.72, 2.74, 2.74]}, "next_atom_beyond_those_A": 3.78, "Voronoi_volume_A3": 14.3, "from_the_nearest_Rh_site_A": 0.01, "Bader_charge_e": 1.73}, "emptiest_Rh_site_before_it_was_emptied": {"neighbours_A": {"Rh": [2.69, 2.69, 2.69, 2.69, 2.69, 2.69, 2.69, 2.69, 2.69, 2.69, 2.69, 2.69]}, "next_atom_beyond_those_A": 3.8, "Voronoi_volume_A3": 13.7}, "nearest_atom_to_that_site_now_A": 2.63, "Zr_to_that_A": 4.65, "over_the_lowest_form_eV": {"r²SCAN": 0.2}}], "lowest_form_over_the_lowest_state_of_Zr_here_eV": {"r²SCAN": 1.65, "PBEsol": 1.87, "RPBE": 1.56}, "main_hops": [{"hop": 1, "between_forms": ["B", "B"], "atoms_that_move_A": [["Zr", 2.32]], "Zr_at_the_top": {"neighbours_A": {"Rh": [2.49, 2.49, 2.49, 2.49]}, "next_atom_beyond_those_A": 2.96, "Voronoi_volume_A3": 17.7, "Bader_charge_e": 1.75}, "top_over_its_two_ends_eV": {"r²SCAN": [0.96, 0.96]}, "top_over_the_lowest_form_eV": {"r²SCAN": 0.97}}, {"hop": 2, "between_forms": ["B", "C"], "atoms_that_move_A": [["Rh", 2.59]], "Rh_at_the_top": {"neighbours_A": {"Rh": [2.46, 2.46, 2.47, 2.48]}, "next_atom_beyond_those_A": 2.86, "Voronoi_volume_A3": 17.2, "Bader_charge_e": 0.02}, "top_over_its_two_ends_eV": {"r²SCAN": [1.81, 1.61]}, "top_over_the_lowest_form_eV": {"r²SCAN": 1.81}}], "lowest_route_in_any_direction": {"hops_in_a_repeat": 7, "repeat_A": 2.69, "highest_hop": 2, "migration_barrier_eV": {"r²SCAN": 1.81, "PBEsol": 1.94, "RPBE": 1.67}}}, {"defect": "Zr as an interstitial, or on a site beside an interstitial Rh atom", "not_calculated": "The learned potential put this defect's forms, and any routes that it found, over 1 eV above another's."}], "at_the_interface": [{"defect": "Zr on a site", "searched": {"PET-MAD": {"starts": 34, "forms": 18}, "r²SCAN": {"forms": 2}}, "forms": [{"form": "A", "Zr": {"height_A": -0.17, "neighbours_A": {"N": [2.32, 2.42, 2.57], "Rh": [2.61, 2.63, 2.82, 2.85], "Si": [2.85, 2.96]}, "next_atom_beyond_those_A": 3.09, "Voronoi_volume_A3": 15.2, "from_the_nearest_Rh_site_A": 0.95, "Bader_charge_e": 1.94}, "over_the_lowest_form_eV": {"r²SCAN": 0.0}}, {"form": "B", "Zr": {"height_A": -0.74, "neighbours_A": {"N": [2.1]}, "next_atom_beyond_those_A": 2.68, "Voronoi_volume_A3": 15.4, "from_the_nearest_Rh_site_A": 0.18, "Bader_charge_e": 1.89}, "over_the_lowest_form_eV": {"r²SCAN": 0.15}}], "lowest_form_over_the_lowest_state_of_Zr_here_eV": {"r²SCAN": 0.0, "PBEsol": 0.0, "RPBE": 0.0}}, {"defect": "Zr in place of Rh, with one Rh vacancy", "searched": {"PET-MAD": {"starts": 292, "forms": 265, "paths": 201}, "r²SCAN": {"forms": 18, "paths": 13, "further_tops_looked_at": 2}}, "forms": [{"form": "A", "Zr": {"height_A": -0.46, "neighbours_A": {"N": [2.32, 2.63, 2.97], "Rh": [2.59, 2.61, 2.69, 2.77, 2.87]}, "next_atom_beyond_those_A": 3.15, "Voronoi_volume_A3": 16.4, "from_the_nearest_Rh_site_A": 0.76, "Bader_charge_e": 1.91}, "emptiest_Rh_site_before_it_was_emptied": {"height_A": -0.85, "neighbours_A": {"N": [2.32, 2.78], "Si": [2.41, 2.8], "Rh": [2.55, 2.63, 2.66, 2.68, 2.71, 2.77, 2.85, 2.88, 2.94]}, "next_atom_beyond_those_A": 3.52, "Voronoi_volume_A3": 13.5}, "nearest_atom_to_that_site_now_A": 2.11, "Zr_to_that_A": 2.11, "over_the_lowest_form_eV": {"r²SCAN": 0.0}}, {"form": "B", "Zr": {"height_A": -0.19, "neighbours_A": {"N": [2.33, 2.4, 2.59], "Rh": [2.61, 2.66, 2.79, 2.87], "Si": [2.86]}, "next_atom_beyond_those_A": 2.98, "Voronoi_volume_A3": 15.7, "from_the_nearest_Rh_site_A": 0.92, "Bader_charge_e": 1.93}, "emptiest_Rh_site_before_it_was_emptied": {"height_A": -0.9, "neighbours_A": {"N": [2.47], "Si": [2.49], "Rh": [2.64, 2.64, 2.67, 2.71, 2.71, 2.73, 2.74, 2.78, 2.81]}, "next_atom_beyond_those_A": 3.33, "Voronoi_volume_A3": 15.0}, "nearest_atom_to_that_site_now_A": 2.54, "Zr_to_that_A": 3.15, "over_the_lowest_form_eV": {"r²SCAN": 0.49}}, {"form": "C", "Zr": {"height_A": -0.62, "neighbours_A": {"N": [2.42, 2.48], "Rh": [2.62, 2.64, 2.76, 2.77, 2.89, 2.98, 2.99, 3.0], "Si": [2.74]}, "next_atom_beyond_those_A": 3.42, "Voronoi_volume_A3": 16.4, "from_the_nearest_Rh_site_A": 0.36, "Bader_charge_e": 1.88}, "emptiest_Rh_site_before_it_was_emptied": {"height_A": -1.03, "neighbours_A": {"Rh": [2.61, 2.64, 2.66, 2.66, 2.69, 2.69, 2.69, 2.71, 2.72], "Si": [2.94], "N": [3.04, 3.05]}, "next_atom_beyond_those_A": 3.53, "Voronoi_volume_A3": 15.2}, "nearest_atom_to_that_site_now_A": 2.49, "Zr_to_that_A": 2.71, "over_the_lowest_form_eV": {"r²SCAN": 0.78}}], "lowest_form_over_the_lowest_state_of_Zr_here_eV": {"r²SCAN": 0.52, "PBEsol": 0.68, "RPBE": 0.49}, "main_hops": [{"hop": 1, "between_forms": ["B", "C"], "atoms_that_move_A": [["Zr", 3.06]], "Zr_at_the_top": {"height_A": -0.9, "neighbours_A": {"N": [2.31], "Rh": [2.44, 2.51, 2.6, 3.04, 3.07], "Si": [2.78]}, "next_atom_beyond_those_A": 3.38, "Voronoi_volume_A3": 18.8, "Bader_charge_e": 1.82}, "top_over_its_two_ends_eV": {"r²SCAN": [1.72, 1.42]}, "top_over_the_lowest_form_eV": {"r²SCAN": 2.2}}], "lowest_route_along_[-101]": {"hops_in_a_repeat": 28, "repeat_A": {"[-101]": 6.72, "[1-21]": 11.64}, "highest_hop": 1, "migration_barrier_eV": {"r²SCAN": 2.2, "PBEsol": 2.26, "RPBE": 1.87}}, "lowest_route_along_[1-21]": {"hops_in_a_repeat": 28, "repeat_A": {"[-101]": 6.72, "[1-21]": 11.64}, "highest_hop": 1, "migration_barrier_eV": {"r²SCAN": 2.2, "PBEsol": 2.26, "RPBE": 1.87}}}, {"defect": "Zr as an interstitial, or on a site beside an interstitial Rh atom", "searched": {"PET-MAD": {"starts": 269, "forms": 127, "paths": 1065}, "r²SCAN": {"forms": 14, "paths": 8, "further_tops_looked_at": 5}}, "forms": [{"form": "A", "Zr": {"height_A": 1.27, "neighbours_A": {"N": [2.22, 2.29, 2.35, 2.56, 2.6, 2.72], "Rh": [2.57, 2.75], "Si": [2.75, 2.79]}, "next_atom_beyond_those_A": 2.96, "Voronoi_volume_A3": 13.8, "from_the_nearest_Rh_site_A": 2.39, "Bader_charge_e": 2.03}, "over_the_lowest_form_eV": {"r²SCAN": 0.0}}, {"form": "B", "Zr": {"height_A": -0.62, "neighbours_A": {"N": [2.0]}, "next_atom_beyond_those_A": 2.74, "Voronoi_volume_A3": 15.6, "from_the_nearest_Rh_site_A": 0.29, "Bader_charge_e": 1.91}, "Rh_atom_farthest_off_a_site": {"height_A": 0.95, "neighbours_A": {"N": [2.05, 2.12, 2.17], "Si": [2.33, 2.63], "Rh": [2.39]}, "next_atom_beyond_those_A": 2.9, "Voronoi_volume_A3": 14.3, "from_the_nearest_Rh_site_A": 1.93}, "Zr_to_that_A": 3.44, "host_atoms_well_off_their_sites": 2, "over_the_lowest_form_eV": {"r²SCAN": 1.49}}, {"form": "C", "Zr": {"height_A": -1.12, "neighbours_A": {"Rh": [2.48, 2.6, 2.62, 2.67, 2.67, 2.69, 2.71, 2.78, 2.8, 2.82], "N": [2.62], "Si": [2.8]}, "next_atom_beyond_those_A": 3.51, "Voronoi_volume_A3": 13.8, "from_the_nearest_Rh_site_A": 0.22, "Bader_charge_e": 1.73}, "Rh_atom_farthest_off_a_site": {"height_A": 1.23, "neighbours_A": {"N": [2.06, 2.25, 2.34], "Si": [2.4, 2.61], "Zr": [2.48]}, "next_atom_beyond_those_A": 2.82, "Voronoi_volume_A3": 14.6, "from_the_nearest_Rh_site_A": 2.27}, "Zr_to_that_A": 2.48, "host_atoms_well_off_their_sites": 1, "over_the_lowest_form_eV": {"r²SCAN": 2.34}}, {"form": "D", "Zr": {"height_A": -1.07, "neighbours_A": {"N": [2.24], "Rh": [2.47, 2.56, 2.6, 2.66, 2.7, 2.74, 2.85, 2.87, 2.88, 2.92]}, "next_atom_beyond_those_A": 3.11, "Voronoi_volume_A3": 13.9, "from_the_nearest_Rh_site_A": 0.33, "Bader_charge_e": 1.8}, "Rh_atom_farthest_off_a_site": {"height_A": 0.73, "neighbours_A": {"N": [2.07, 2.1, 2.15, 2.45], "Si": [2.28, 2.39], "Zr": [2.47], "Rh": [2.48]}, "next_atom_beyond_those_A": 2.62, "Voronoi_volume_A3": 11.2, "from_the_nearest_Rh_site_A": 2.17}, "Zr_to_that_A": 2.47, "host_atoms_well_off_their_sites": 1, "over_the_lowest_form_eV": {"r²SCAN": 3.35}}, {"form": "E", "Zr": {"height_A": -1.2, "neighbours_A": {"N": [2.2], "Rh": [2.46, 2.54, 2.56, 2.58, 2.63, 2.76, 2.81, 2.84]}, "next_atom_beyond_those_A": 2.92, "Voronoi_volume_A3": 13.7, "from_the_nearest_Rh_site_A": 0.46, "Bader_charge_e": 1.78}, "Rh_atom_farthest_off_a_site": {"height_A": 0.65, "neighbours_A": {"N": [2.09, 2.11, 2.15, 2.55], "Si": [2.33, 2.45, 2.68], "Zr": [2.46], "Rh": [2.49, 2.62]}, "next_atom_beyond_those_A": 3.26, "Voronoi_volume_A3": 11.4, "from_the_nearest_Rh_site_A": 2.01}, "Zr_to_that_A": 2.46, "host_atoms_well_off_their_sites": 2, "over_the_lowest_form_eV": {"r²SCAN": 4.21}}], "lowest_form_over_the_lowest_state_of_Zr_here_eV": {"r²SCAN": 0.05, "PBEsol": 0.12, "RPBE": 0.09}, "main_hops": [{"hop": 1, "between_forms": ["C", "D"], "atoms_that_move_A": [["Rh", 2.38], ["Zr", 2.36], ["Rh", 2.19]], "Zr_at_the_top": {"height_A": -1.17, "neighbours_A": {"N": [2.35], "Rh": [2.4, 2.47, 2.51, 2.57, 2.65, 2.73]}, "next_atom_beyond_those_A": 3.05, "Voronoi_volume_A3": 14.7, "Bader_charge_e": 1.75}, "top_over_its_two_ends_eV": {"r²SCAN": [1.75, 0.74]}, "top_over_the_lowest_form_eV": {"r²SCAN": 4.09}}, {"hop": 2, "between_forms": ["E", "B"], "atoms_that_move_A": [["Rh", 3.64], ["Rh", 2.89], ["Rh", 1.29]], "Rh_at_the_top": {"height_A": 0.8, "neighbours_A": {"N": [1.97, 2.33, 2.37], "Si": [2.36, 2.38, 2.6], "Zr": [2.39]}, "next_atom_beyond_those_A": 2.69, "Voronoi_volume_A3": 12.3, "Bader_charge_e": -0.07}, "top_over_its_two_ends_eV": {"r²SCAN": [0.53, 3.26]}, "top_over_the_lowest_form_eV": {"r²SCAN": 4.75}}], "lowest_route_along_[-101]": {"hops_in_a_repeat": 16, "repeat_A": {"[-101]": 6.71, "[1-21]": 11.63}, "highest_hop": 2, "migration_barrier_eV": {"r²SCAN": 4.75, "PBEsol": 4.64, "RPBE": 4.05}}, "lowest_route_along_[1-21]": {"hops_in_a_repeat": 16, "repeat_A": {"[-101]": 6.71, "[1-21]": 11.63}, "highest_hop": 2, "migration_barrier_eV": {"r²SCAN": 4.75, "PBEsol": 4.64, "RPBE": 4.05}}}], "result": {"in the perfect crystal": {"carried_in_r²SCAN_by": "Zr in place of Rh, with one Rh vacancy", "activation_energy_eV": {"r²SCAN": 3.46, "PBEsol": 3.8, "RPBE": 3.23}}, "along [-101]": {"carried_in_r²SCAN_by": "Zr in place of Rh, with one Rh vacancy", "activation_energy_eV": {"r²SCAN": 2.73, "PBEsol": 2.95, "RPBE": 2.36}}, "along [1-21]": {"carried_in_r²SCAN_by": "Zr in place of Rh, with one Rh vacancy", "activation_energy_eV": {"r²SCAN": 2.73, "PBEsol": 2.95, "RPBE": 2.36}}, "segregation_energy_eV_negative_if_bound": {"r²SCAN": -1.19, "PBEsol": -1.31, "RPBE": -0.97}, "easiest_top_over_the_lowest_state_in_the_perfect_crystal_eV": {"r²SCAN": 1.53, "PBEsol": 1.64, "RPBE": 1.39}, "easiest_direction_less_the_perfect_crystal_eV": {"r²SCAN": -0.74, "PBEsol": -0.86, "RPBE": -0.87}, "agreement": "The methods agree on the sign. In r²SCAN, PBEsol and RPBE the activation energy is lower along the interface. They span 0.13 eV, or 15% of the largest.", "with_the_segregation_energy_counted": {"about": "That difference plus the segregation energy is the change in the activation energy of the flux of Zr, while it's dilute and in equilibrium with the perfect crystal. A strongly bound one soon fills its sites, and then gains less.", "easiest_direction_less_the_perfect_crystal_eV": {"r²SCAN": -1.93, "PBEsol": -2.16, "RPBE": -1.84}, "agreement": "The methods agree on the sign. In r²SCAN, PBEsol and RPBE that flux has a lower activation energy along the interface. They span 0.32 eV, or 15% of the largest."}, "log10_rates": {"about": "The common logarithm of (kT/h) exp(−E/kT), per second, with that activation energy as E. The prefactor is assumed, and entropies and correlation are left out, so it may be off by a few powers of ten.", "at_100_C": {"easiest direction": {"r²SCAN": -24.0, "PBEsol": -27.0, "RPBE": -19.0, "spread": 8.0}, "perfect crystal": {"r²SCAN": -33.8, "PBEsol": -38.4, "RPBE": -30.7, "spread": 7.7}}, "at_400_C": {"easiest direction": {"r²SCAN": -7.3, "PBEsol": -8.9, "RPBE": -4.5, "spread": 4.4}, "perfect crystal": {"r²SCAN": -12.8, "PBEsol": -15.3, "RPBE": -11.0, "spread": 4.3}}}}, "structures": {"of": "Zr in place of Rh, with one Rh vacancy, at the interface, relaxed in r²SCAN", "cell_A": [[13.4368, 0.0, 0.0], [-6.7184, 11.6366, 0.0], [0.0, 0.0, 22.7301]], "interface_at_z_A": 11.37, "symbols": "Si Si Si N N N N Si Si Si N N N N Si Si Si N N N N Si Si Si N N N N Si Si Si N N N N Si Si Si N N N N Rh Rh Rh Rh Rh Rh Rh Rh Rh Rh Rh Rh Rh Rh Rh Rh Rh Rh Rh Rh Rh Rh Rh Rh Rh Si Si Si N N N N Si Si Si N N N N Si Si Si N N N N Si Si Si N N N N Si Si Si N N N N Si Si Si N N N N Si Si Si N N N N Si Si Si N N N N Si Si Si N N N N Si Si Si N N N N Si Si Si N N N N Si Si Si N N N N Si Si Si N N N N Si Si Si N N N N Si Si Si N N N N Si Si Si N N N N Si Si Si N N N N Si Si Si N N N N Rh Rh Rh Rh Rh Rh Rh Rh Rh Rh Rh Rh Rh Rh Rh Rh Rh Rh Rh Rh Rh Rh Rh Rh Rh Rh Rh Rh Rh Rh Rh Rh Rh Rh Rh Rh Rh Rh Rh Rh Rh Rh Rh Rh Rh Rh Rh Rh Rh Rh Rh Rh Rh Rh Rh Rh Rh Rh Rh Rh Rh Rh Rh Rh Rh Rh Rh Rh Rh Rh Rh Rh Rh Rh Rh Rh Rh Rh Rh Rh Rh Rh Rh Rh Rh Rh Rh Rh Rh Rh Rh Rh Rh Rh Rh Rh Rh Rh Zr", "lowest_form_A": [[5.54, 6.32, 21.01], [5.15, 9.35, 21.0], [2.75, 7.55, 20.96], [4.5, 7.74, 21.07], [11.21, 1.06, 20.9], [6.91, 1.42, 20.9], [2.03, 9.16, 20.9], [-1.2, 10.26, 21.0], [5.16, 1.6, 20.96], [-4.02, 11.43, 21.01], [-2.27, 11.63, 21.07], [4.49, 4.95, 20.89], [0.19, 5.29, 20.89], [2.04, 1.4, 20.89], [-1.2, 2.49, 20.96], [-1.53, 5.52, 21.01], [9.48, 3.67, 21.0], [-2.23, 3.91, 21.07], [-2.25, 8.87, 20.9], [6.88, 9.14, 20.9], [8.8, 5.27, 20.9], [7.87, 1.4, 22.33], [1.57, 10.0, 22.33], [10.71, 0.25, 22.33], [8.96, 0.0, 22.29], [2.17, 6.68, 22.28], [6.59, 6.1, 22.42], [4.6, 10.22, 22.42], [1.18, 5.32, 22.3], [1.52, 2.25, 22.3], [4.01, 4.08, 22.3], [2.24, 3.88, 22.2], [-4.73, 10.64, 22.42], [-0.17, 10.3, 22.42], [4.7, 2.54, 22.28], [7.78, 9.15, 22.37], [8.34, 6.04, 22.37], [-2.68, 8.09, 22.37], [-4.48, 7.76, 22.28], [9.01, 2.75, 22.42], [-0.16, 2.42, 22.28], [-1.86, 6.54, 22.42], [-5.71, 11.63, 1.37], [-0.47, 2.35, 1.54], [-1.8, 4.59, 1.66], [-3.11, 6.84, 1.65], [-4.36, 9.4, 1.65], [3.65, 0.03, 1.66], [2.27, 2.32, 1.72], [0.87, 4.64, 1.72], [-0.51, 6.89, 1.37], [-1.77, 9.26, 1.48], [-0.43, 11.61, 1.4], [4.92, 2.31, 1.54], [3.58, 4.69, 1.72], [2.26, 6.99, 1.54], [0.9, 9.22, 1.62], [8.96, 0.0, 1.68], [7.53, 2.38, 1.62], [6.22, 4.76, 1.37], [4.87, 7.02, 1.66], [3.6, 9.34, 1.4], [11.73, 0.05, 1.62], [10.27, 2.33, 1.4], [8.9, 4.66, 1.48], [7.47, 7.04, 1.65], [6.3, 9.36, 1.48], [5.61, 6.37, 12.32], [5.2, 9.51, 12.32], [2.82, 7.53, 12.36], [4.59, 7.84, 12.38], [11.24, 1.24, 12.4], [6.79, 1.46, 12.38], [2.16, 9.11, 12.37], [-1.19, 10.28, 12.3], [5.12, 1.81, 12.3], [-4.04, 11.58, 12.23], [-2.27, 11.76, 12.24], [4.48, 5.02, 12.31], [0.13, 5.29, 12.27], [2.04, 1.58, 12.25], [-1.22, 2.62, 12.38], [-1.6, 5.6, 12.31], [9.28, 3.79, 12.34], [11.06, 3.99, 12.39], [-2.19, 8.87, 12.3], [6.94, 9.34, 12.24], [8.71, 5.4, 12.34], [7.88, 1.44, 13.67], [1.55, 10.06, 13.65], [10.68, 0.28, 13.68], [8.95, 0.05, 13.61], [2.24, 6.7, 13.77], [6.51, 6.39, 13.79], [4.71, 10.33, 13.76], [1.17, 5.34, 13.67], [1.5, 2.32, 13.71], [3.97, 4.16, 13.73], [2.23, 3.93, 13.48], [-4.5, 10.73, 13.7], [-0.2, 10.25, 13.72], [4.64, 2.56, 13.8], [7.94, 9.3, 13.66], [8.25, 6.27, 13.73], [-2.74, 8.02, 13.7], [-4.49, 7.87, 13.66], [8.86, 2.9, 13.75], [-0.21, 2.56, 13.79], [-2.03, 6.43, 13.77], [5.5, 6.4, 15.2], [5.19, 9.43, 15.17], [2.71, 7.62, 15.18], [4.47, 7.82, 15.16], [11.18, 1.08, 15.18], [6.93, 1.46, 15.16], [1.99, 9.22, 15.15], [-1.2, 10.26, 15.16], [5.19, 1.66, 15.18], [-3.98, 11.52, 15.16], [4.48, 0.05, 15.13], [4.46, 4.97, 15.18], [0.22, 5.35, 15.14], [2.0, 1.48, 15.15], [-1.23, 2.5, 15.2], [-1.54, 5.54, 15.18], [9.42, 3.75, 15.18], [11.18, 3.93, 15.16], [-2.23, 8.85, 15.16], [6.95, 9.27, 15.13], [8.73, 5.37, 15.17], [7.91, 1.45, 16.59], [1.52, 10.07, 16.59], [10.69, 0.22, 16.6], [8.95, 0.04, 16.59], [2.22, 6.77, 16.61], [6.49, 6.37, 16.64], [4.71, 10.26, 16.63], [1.19, 5.34, 16.59], [1.52, 2.31, 16.61], [3.98, 4.1, 16.61], [2.23, 3.92, 16.56], [-4.49, 10.66, 16.6], [-0.23, 10.24, 16.62], [4.71, 2.5, 16.62], [7.92, 9.22, 16.58], [8.24, 6.2, 16.62], [-2.74, 7.99, 16.6], [-4.48, 7.8, 16.6], [8.93, 2.89, 16.62], [-0.24, 2.48, 16.63], [-2.01, 6.39, 16.63], [5.52, 6.36, 18.09], [5.18, 9.39, 18.07], [2.72, 7.6, 18.06], [4.47, 7.78, 18.09], [11.2, 1.05, 18.05], [6.94, 1.46, 18.04], [1.99, 9.2, 18.04], [-1.2, 10.25, 18.07], [5.19, 1.63, 18.06], [-3.99, 11.47, 18.07], [4.47, 0.02, 18.08], [4.49, 4.93, 18.05], [0.22, 5.35, 18.03], [2.0, 1.43, 18.04], [-1.21, 2.48, 18.07], [-1.54, 5.52, 18.08], [9.44, 3.71, 18.07], [-2.25, 3.91, 18.09], [-2.23, 8.82, 18.05], [6.94, 9.23, 18.03], [8.72, 5.32, 18.05], [7.92, 1.44, 19.48], [1.52, 10.04, 19.48], [10.7, 0.19, 19.48], [8.96, 0.01, 19.51], [2.23, 6.74, 19.49], [6.51, 6.33, 19.54], [4.7, 10.22, 19.52], [1.2, 5.32, 19.47], [1.52, 2.28, 19.48], [3.99, 4.07, 19.48], [2.24, 3.89, 19.48], [-4.5, 10.62, 19.52], [-0.23, 10.23, 19.52], [4.7, 2.47, 19.5], [7.91, 9.19, 19.48], [8.26, 6.16, 19.5], [-2.74, 7.97, 19.49], [-4.48, 7.77, 19.51], [8.96, 2.86, 19.52], [-0.23, 2.46, 19.5], [-2.01, 6.37, 19.53], [-4.48, 10.86, 3.79], [0.88, 1.51, 3.76], [-0.46, 3.82, 3.83], [-1.77, 6.17, 3.8], [-3.1, 8.5, 3.75], [-1.77, 10.85, 3.8], [3.63, 1.54, 3.82], [2.25, 3.86, 3.89], [0.89, 6.2, 3.77], [-0.44, 8.49, 3.8], [0.89, 10.83, 3.79], [6.28, 1.51, 3.69], [4.95, 3.86, 3.76], [3.56, 6.23, 3.83], [2.25, 8.54, 3.69], [3.6, 10.84, 3.8], [8.96, 1.54, 3.8], [7.6, 3.86, 3.82], [6.25, 6.18, 3.8], [4.91, 8.53, 3.8], [6.28, 10.85, 3.82], [11.62, 1.54, 3.69], [10.3, 3.84, 3.8], [8.93, 6.16, 3.75], [7.61, 8.55, 3.75], [-3.13, 10.04, 5.95], [2.22, 0.75, 5.93], [0.89, 3.08, 6.05], [-0.43, 5.41, 5.96], [-1.78, 7.72, 5.96], [-0.46, 10.05, 5.98], [4.94, 0.75, 5.98], [3.59, 3.05, 6.05], [2.26, 5.4, 6.04], [0.91, 7.73, 5.98], [2.23, 10.05, 5.96], [7.63, 0.76, 5.95], [6.27, 3.05, 5.99], [4.93, 5.38, 5.95], [3.57, 7.73, 5.99], [4.93, 10.04, 6.0], [10.32, 0.74, 5.95], [8.98, 3.08, 5.98], [7.61, 5.4, 5.97], [6.27, 7.73, 5.97], [-5.82, 10.06, 5.96], [12.98, 0.75, 5.99], [11.66, 3.05, 6.0], [10.3, 5.4, 5.96], [-4.48, 7.72, 5.88], [-1.82, 9.3, 8.17], [3.53, -0.01, 8.08], [2.26, 2.27, 8.29], [0.93, 4.61, 8.22], [-0.42, 6.96, 8.14], [0.85, 9.27, 8.17], [6.29, -0.0, 8.13], [4.93, 2.28, 8.27], [3.59, 4.57, 8.22], [2.24, 6.9, 8.29], [3.56, 9.23, 8.15], [8.97, -0.05, 8.13], [7.67, 2.32, 8.16], [6.27, 4.57, 8.15], [4.92, 6.88, 8.11], [6.27, 9.23, 8.17], [4.95, 11.53, 8.22], [10.35, 2.27, 8.15], [9.0, 4.63, 8.18], [7.65, 6.95, 8.14], [-4.47, 9.22, 8.11], [0.88, -0.03, 8.14], [-0.42, 2.29, 8.28], [-1.74, 4.62, 8.11], [-3.18, 6.97, 8.13], [-0.52, 8.56, 10.41], [-1.86, 11.06, 10.23], [0.81, 6.2, 10.48], [2.11, 8.53, 10.36], [0.86, 10.83, 10.32], [6.48, 1.53, 10.32], [4.96, 3.7, 10.66], [3.46, 5.97, 10.55], [4.82, 8.34, 10.28], [3.57, 10.74, 10.35], [9.05, 1.48, 10.3], [7.74, 3.82, 10.37], [6.33, 6.12, 10.2], [7.6, 8.43, 10.45], [6.26, 10.68, 10.52], [11.64, 1.36, 10.38], [10.47, 3.81, 10.3], [8.98, 6.18, 10.46], [-3.15, 8.55, 10.47], [-4.53, 10.75, 10.17], [0.9, 1.36, 10.39], [-0.24, 3.79, 10.53], [-1.83, 6.24, 10.17], [2.4, 3.43, 10.91]], "top_of_the_easiest_route_A": [[5.54, 6.32, 21.01], [5.15, 9.35, 21.0], [2.75, 7.55, 20.96], [4.5, 7.74, 21.07], [11.21, 1.06, 20.9], [6.91, 1.42, 20.9], [2.03, 9.16, 20.9], [-1.2, 10.26, 21.0], [5.16, 1.6, 20.96], [-4.02, 11.43, 21.01], [-2.27, 11.63, 21.07], [4.49, 4.95, 20.89], [0.19, 5.29, 20.89], [2.04, 1.4, 20.89], [-1.2, 2.49, 20.96], [-1.53, 5.52, 21.01], [9.48, 3.67, 21.0], [-2.23, 3.91, 21.07], [-2.25, 8.87, 20.9], [6.88, 9.14, 20.9], [8.8, 5.27, 20.9], [7.87, 1.4, 22.33], [1.57, 10.0, 22.33], [10.71, 0.25, 22.33], [8.96, 0.0, 22.29], [2.17, 6.68, 22.28], [6.59, 6.1, 22.42], [4.6, 10.22, 22.42], [1.18, 5.32, 22.3], [1.52, 2.25, 22.3], [4.01, 4.08, 22.3], [2.24, 3.88, 22.2], [-4.73, 10.64, 22.42], [-0.17, 10.3, 22.42], [4.7, 2.54, 22.28], [7.78, 9.15, 22.37], [8.34, 6.04, 22.37], [-2.68, 8.09, 22.37], [-4.48, 7.76, 22.28], [9.01, 2.75, 22.42], [-0.16, 2.42, 22.28], [-1.86, 6.54, 22.42], [-5.71, 11.63, 1.37], [-0.47, 2.35, 1.54], [-1.8, 4.59, 1.66], [-3.11, 6.84, 1.65], [-4.36, 9.4, 1.65], [3.65, 0.03, 1.66], [2.27, 2.32, 1.72], [0.87, 4.64, 1.72], [-0.51, 6.89, 1.37], [-1.77, 9.26, 1.48], [-0.43, 11.61, 1.4], [4.92, 2.31, 1.54], [3.58, 4.69, 1.72], [2.26, 6.99, 1.54], [0.9, 9.22, 1.62], [8.96, 0.0, 1.68], [7.53, 2.38, 1.62], [6.22, 4.76, 1.37], [4.87, 7.02, 1.66], [3.6, 9.34, 1.4], [11.73, 0.05, 1.62], [10.27, 2.33, 1.4], [8.9, 4.66, 1.48], [7.47, 7.04, 1.65], [6.3, 9.36, 1.48], [5.5, 6.42, 12.31], [5.16, 9.52, 12.31], [2.6, 7.55, 12.27], [4.43, 7.88, 12.36], [11.14, 1.26, 12.38], [6.71, 1.42, 12.41], [1.73, 9.11, 12.23], [-1.42, 10.24, 12.53], [5.04, 1.72, 12.34], [-4.16, 11.47, 12.32], [-2.39, 11.68, 12.41], [4.45, 5.01, 12.28], [0.09, 5.3, 12.28], [1.94, 1.44, 12.3], [-1.26, 2.62, 12.37], [-1.63, 5.61, 12.32], [9.27, 3.74, 12.34], [11.03, 3.99, 12.39], [-2.31, 8.82, 12.4], [6.88, 9.31, 12.28], [8.61, 5.33, 12.29], [7.82, 1.42, 13.69], [1.46, 10.06, 13.66], [10.63, 0.28, 13.67], [8.88, 0.03, 13.6], [2.16, 6.73, 13.74], [6.43, 6.4, 13.77], [4.64, 10.32, 13.75], [1.13, 5.31, 13.68], [1.47, 2.33, 13.69], [3.9, 4.14, 13.7], [2.17, 3.93, 13.61], [-4.57, 10.63, 13.78], [-0.28, 10.26, 13.81], [4.58, 2.54, 13.79], [7.86, 9.22, 13.71], [8.15, 6.2, 13.71], [-2.83, 7.97, 13.76], [-4.57, 7.8, 13.69], [8.83, 2.86, 13.76], [-0.26, 2.55, 13.78], [-2.09, 6.4, 13.8], [5.45, 6.39, 15.2], [5.13, 9.42, 15.18], [2.67, 7.61, 15.16], [4.41, 7.81, 15.15], [11.14, 1.07, 15.17], [6.88, 1.46, 15.18], [1.95, 9.21, 15.13], [-1.27, 10.25, 15.25], [5.14, 1.65, 15.19], [-4.05, 11.5, 15.2], [4.42, 0.04, 15.18], [4.42, 4.96, 15.16], [0.17, 5.34, 15.16], [1.95, 1.46, 15.15], [-1.26, 2.49, 15.19], [-1.59, 5.51, 15.2], [9.38, 3.72, 15.18], [11.13, 3.91, 15.17], [-2.3, 8.82, 15.21], [6.88, 9.23, 15.17], [8.65, 5.33, 15.16], [7.87, 1.44, 16.6], [1.49, 10.06, 16.59], [10.66, 0.22, 16.6], [8.91, 0.02, 16.58], [2.18, 6.76, 16.6], [6.45, 6.35, 16.63], [4.67, 10.25, 16.63], [1.16, 5.33, 16.59], [1.48, 2.3, 16.6], [3.94, 4.1, 16.61], [2.2, 3.91, 16.59], [-4.54, 10.64, 16.63], [-0.26, 10.22, 16.66], [4.67, 2.5, 16.63], [7.87, 9.2, 16.6], [8.2, 6.17, 16.61], [-2.78, 7.97, 16.64], [-4.53, 7.78, 16.62], [8.9, 2.87, 16.62], [-0.27, 2.47, 16.62], [-2.05, 6.36, 16.65], [5.49, 6.36, 18.09], [5.16, 9.38, 18.07], [2.7, 7.58, 18.05], [4.45, 7.77, 18.08], [11.18, 1.04, 18.05], [6.91, 1.46, 18.05], [1.98, 9.19, 18.03], [-1.23, 10.24, 18.1], [5.16, 1.63, 18.07], [-4.02, 11.46, 18.08], [4.45, 0.01, 18.1], [4.47, 4.93, 18.05], [0.19, 5.34, 18.04], [1.97, 1.43, 18.04], [-1.23, 2.48, 18.07], [-1.56, 5.51, 18.09], [9.42, 3.7, 18.07], [-2.27, 3.9, 18.09], [-2.25, 8.81, 18.07], [6.9, 9.21, 18.05], [8.69, 5.3, 18.04], [7.91, 1.43, 19.48], [1.52, 10.04, 19.48], [10.69, 0.19, 19.48], [8.94, 0.01, 19.51], [2.22, 6.74, 19.49], [6.5, 6.33, 19.53], [4.68, 10.22, 19.53], [1.19, 5.32, 19.47], [1.51, 2.28, 19.48], [3.98, 4.07, 19.48], [2.22, 3.89, 19.49], [-4.52, 10.61, 19.53], [-0.23, 10.23, 19.53], [4.69, 2.47, 19.5], [7.9, 9.18, 19.49], [8.24, 6.15, 19.5], [-2.75, 7.96, 19.51], [-4.5, 7.76, 19.52], [8.95, 2.85, 19.52], [-0.24, 2.46, 19.49], [-2.02, 6.36, 19.54], [-4.44, 10.87, 3.8], [0.9, 1.53, 3.76], [-0.46, 3.83, 3.82], [-1.77, 6.18, 3.79], [-3.08, 8.51, 3.75], [-1.74, 10.85, 3.8], [3.66, 1.54, 3.82], [2.26, 3.84, 3.86], [0.9, 6.2, 3.76], [-0.44, 8.51, 3.79], [0.91, 10.85, 3.8], [6.31, 1.52, 3.7], [4.97, 3.87, 3.76], [3.59, 6.23, 3.82], [2.28, 8.55, 3.67], [3.62, 10.85, 3.78], [8.97, 1.55, 3.81], [7.63, 3.87, 3.82], [6.28, 6.19, 3.8], [4.95, 8.54, 3.78], [6.32, 10.86, 3.79], [11.64, 1.54, 3.7], [10.31, 3.85, 3.8], [8.94, 6.17, 3.76], [7.64, 8.56, 3.75], [-3.09, 10.07, 5.96], [2.26, 0.77, 5.95], [0.9, 3.08, 6.0], [-0.4, 5.42, 5.95], [-1.74, 7.75, 5.98], [-0.42, 10.06, 5.99], [4.98, 0.75, 5.99], [3.63, 3.06, 6.02], [2.29, 5.4, 5.97], [0.94, 7.73, 5.9], [2.29, 10.08, 5.9], [7.65, 0.76, 5.98], [6.31, 3.05, 6.0], [4.96, 5.38, 5.95], [3.62, 7.75, 5.95], [5.0, 10.07, 5.95], [10.35, 0.75, 5.95], [8.99, 3.09, 6.01], [7.64, 5.41, 5.98], [6.32, 7.74, 5.96], [-5.77, 10.08, 5.97], [13.01, 0.76, 5.98], [11.67, 3.06, 5.99], [10.33, 5.42, 5.97], [-4.44, 7.74, 5.89], [-1.72, 9.3, 8.26], [3.6, -0.01, 8.13], [2.26, 2.3, 8.15], [0.94, 4.64, 8.15], [-0.36, 6.99, 8.14], [0.98, 9.27, 8.07], [6.35, -0.02, 8.22], [4.99, 2.29, 8.28], [3.64, 4.6, 8.15], [2.31, 6.89, 8.13], [3.67, 9.29, 8.06], [9.01, -0.04, 8.17], [7.7, 2.32, 8.24], [6.31, 4.59, 8.14], [4.99, 6.9, 8.09], [6.34, 9.25, 8.16], [4.99, 11.56, 8.19], [10.38, 2.28, 8.16], [9.03, 4.65, 8.18], [7.7, 6.98, 8.15], [-4.4, 9.24, 8.15], [0.91, -0.01, 8.14], [-0.4, 2.31, 8.27], [-1.71, 4.65, 8.1], [-3.12, 7.0, 8.15], [-1.86, 11.02, 10.38], [3.56, 1.69, 10.43], [2.26, 3.85, 10.29], [0.87, 6.22, 10.54], [2.4, 8.38, 10.09], [6.52, 1.49, 10.38], [5.06, 3.85, 10.6], [3.57, 6.0, 10.5], [4.95, 8.38, 10.27], [3.63, 10.75, 10.31], [9.09, 1.52, 10.33], [7.73, 3.86, 10.46], [6.37, 6.16, 10.21], [7.64, 8.48, 10.5], [6.33, 10.75, 10.48], [11.69, 1.37, 10.38], [10.5, 3.85, 10.3], [9.03, 6.21, 10.46], [-3.02, 8.53, 10.48], [-4.51, 10.78, 10.2], [0.95, 1.48, 10.47], [-0.28, 3.84, 10.52], [-1.75, 6.28, 10.17], [0.34, 9.64, 10.46]]}, "run_times": ["search for forms and paths on the learned potential PET-MAD, 22 runs (107 to 294 atoms): 2 to 4,064 s each on 8 vCPUs (AMD EPYC, Intel Xeon).", "search for forms and paths on the learned potential PET-MAD, 2 runs (292 to 294 atoms): 8,546 to 19,515 s each on 16 vCPUs (AMD EPYC, Intel Xeon).", "force constants on the learned potential PET-MAD, from which DFT's optimiser starts, 19 runs (292 to 294 atoms): 94 to 963 s each on 8 vCPUs (AMD EPYC, Intel Xeon).", "r²SCAN relaxations of forms, paths and saddles in the DFT code, 23 runs (292 to 294 atoms): 18 to 255 s each on one H100.", "r²SCAN single point, with a search for lower electronic states, in the DFT code, 20 runs (107 to 294 atoms): 36 to 162 s each on one H100.", "PBEsol stresses of the perfect crystal, for its lattice, in the DFT code (1 atoms): 6 s on 16 vCPUs (AMD EPYC).", "PBEsol single point, with a search for lower electronic states, in the DFT code, 9 runs (107 to 294 atoms): 23 to 60 s each on one H100.", "RPBE stresses of the perfect crystal, for its lattice, in the DFT code (1 atoms): 5 s on 16 vCPUs (AMD EPYC).", "RPBE single point, with a search for lower electronic states, in the DFT code, 9 runs (107 to 294 atoms): 24 to 60 s each on one H100.", "r²SCAN single point, with a search for lower electronic states, in the DFT code (293 atoms): 112 s on one H200.", "PBEsol single point, with a search for lower electronic states, in the DFT code, 2 runs (108 to 293 atoms): 21 to 47 s each on one H200.", "RPBE single point, with a search for lower electronic states, in the DFT code, 2 runs (108 to 293 atoms): 22 to 56 s each on one H200.", "r²SCAN relaxations of forms, paths and saddles in the DFT code, 7 runs (107 to 108 atoms): 103 to 684 s each on 8 vCPUs (AMD EPYC 9755)."]}